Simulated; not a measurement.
{"formula": "Pd2Te3Se", "space_group": "C2/m", "property": "electric field gradients and quadrupole couplings", "method": {"name": "r²SCAN+rVV10", "program": "dft", "known_error": "In our tests on 74 crystals, 83 quadrupole couplings of various elements lay typically 10% from the measured ones, and within 25% four times in five, though small ones can be far off."}, "notes": ["The gradients are for atoms at rest. Vzz is the tensor's principal value of largest size. A site's number counts its element's sites in the structure's order.", "Spin–orbit coupling is left out, which can move the gradients at and beside Te. In our tests it moved some heavy elements' by next to nothing, and Bi's in Bi₂Se₃ by over half."], "caution": "Some of these results are doubtful; see the notes after them.", "structure": {"cell": {"a": 12.805, "b": 7.876, "c": 6.971, "beta": 119.94}, "sites": [["Pd", "2a", 0, 0, 0], ["Pd", "2b", 0, 0.5, 0], ["Pd", "4f", 0.25, 0.25, 0.5], ["Te", "4i", 0.2398, 0, 0.2254], ["Te", "8j", 0.0095, 0.2483, 0.2702], ["Se", "4i", 0.273, 0, 0.7509]], "relaxed_in": "r²SCAN+rVV10", "starting_structure": "a calculated one from the Alexandria database"}, "values": {"sites": {"Pd1": {"Vzz_1e21_V_per_m2": null}, "Pd2": {"Vzz_1e21_V_per_m2": null}, "Pd3": {"Vzz_1e21_V_per_m2": null}, "Te1": {"Vzz_1e21_V_per_m2": 9.7, "asymmetry": 0.11}, "Te2": {"Vzz_1e21_V_per_m2": 15.7, "asymmetry": 0.04}, "Se": {"Vzz_1e21_V_per_m2": -3.42, "asymmetry": 0.27, "Vzz_axis": "at 26° to its shortest bond (to Pd)"}}}, "ground_state": {"method": "r²SCAN+rVV10", "program": "dft", "energy_above_hull_meV_per_atom": 73, "magnetic_order": "none"}, "notes_on_the_results": {"notes": ["In 10²¹ V/m², Vzz comes out as +3.31 (asymmetry 0.11) at Pd1, +1.86 (asymmetry 0.55) at Pd2 and +1.85 (asymmetry 0.93) at Pd3. That isn't given as a value, since it's what is left of large parts that cancel, on which our codes have disagreed.", "At Se, a coarser mesh of k-points changes the gradient by 5%.", "By Löwdin's projections, Se's p orbital along the axis of Vzz holds 1.48 electrons, and the two across it 1.44 each on average. These counts move charge from anions to cations, so they compare only between sites with like neighbours, and to about 0.03 electron. In our tests an imbalance of under 0.2 electron followed the gradient poorly.", "At Te1 and Te2, a coarser mesh of k-points may change the gradient by up to a quarter, or by 0.04 × 10²¹ V/m² where it is small.", "Where the asymmetry is near 1, Vzz's sign and axis say little."]}, "run_times": {"this_property": ["r²SCAN+rVV10 single point with electric field gradients, 2 runs (12 atoms): 12 s (336 k-points) and 26 s (576 k-points) on 16 vCPUs (AMD EPYC).", "r²SCAN+rVV10 single point (12 atoms, 336 k-points): 32 s on 16 vCPUs (Intel Xeon).", "Together these used 19 vCPU-minutes."]}}